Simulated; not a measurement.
{"formula": "V2MoAl", "space_group": "P4/mmm", "property": "plasma frequency and Fermi velocity", "method": {"name": "r²SCAN", "program": "The DFT code and BoltzTraP2 26.3.1", "known_error": "In our tests on 28 metals, its plasma frequencies missed the measured ones by 13% in the median and were mostly too high, most of all in the magnets Fe and FeSn, at 1.7 and 2.6 times the measured."}, "notes": ["BoltzTraP2 interpolated the bands from 315 irreducible k-points. The sums over the Fermi surface are at 300 K, without spin–orbit coupling. The plasma frequency is Drude's, unscreened. All electrons are taken to have one mean free path λ, which isn't calculated. Correlations that make electrons heavier are left out.", "These are the figures of the magnetic order that is given, and can change much with that order.", "The remaining notes are on the crystal's structure and ground state.", "r²SCAN can give a metal moments that are too large, or that the real one lacks, and can choose the wrong order."], "structure": {"cell": {"a": 3.147, "c": 5.873}, "sites": [["V", "2g", 0, 0, 0.2401], ["Mo", "1c", 0.5, 0.5, 0], ["Al", "1d", 0.5, 0.5, 0.5]], "relaxed_in": "r²SCAN", "starting_structure": "a calculated one from the Alexandria database"}, "values": {"plasma_frequency_eV": 2.73, "rms_fermi_velocity_1e5_m_per_s": 2.61, "resistivity_times_mean_free_path_1e-16_ohm_m2": 18.2, "lowest_plasma_frequency_eV": 1.59, "highest_plasma_frequency_eV": 3.14, "resistivity_times_mean_free_path_along_best_axis_1e-16_ohm_m2": 14.1, "resistivity_times_mean_free_path_along_worst_axis_1e-16_ohm_m2": 43.0}, "ground_state": {"method": "r²SCAN", "program": "dft", "energy_above_hull_meV_per_atom": 72, "magnetic_order": "antiferromagnetic"}, "notes_on_the_results": {"notes": ["The plasma frequency is 3.14 eV in the ab plane and 1.59 along c, with a root mean square of 2.73. On their own k-mesh, these sums have 0.60 states per eV and atom at the Fermi level.", "The resistivity times λ is 14.1 × 10⁻¹⁶ Ω m² in the ab plane and 43.0 along c, with a harmonic mean of 18.2.", "The remaining notes are on the crystal's structure and ground state.", "Another structure of this formula, one from OQMD in space group Ama2, lies 27 meV per atom below the crystal."]}, "run_times": {"this_property": ["r²SCAN single point with band energies, 3 runs (4 atoms, 3,584 k-points, spin-polarised): from 15 s (bands at 126 k-points) to 26 s (bands at 320 k-points) on 16 vCPUs (Intel Xeon), summing to 63 s.", "BoltzTraP2, band interpolation and Boltzmann transport, 2 runs (4 atoms, 8 bands): 5 s (315 irreducible k-points) and 7 s (126 irreducible k-points) on 4 vCPUs (AMD EPYC).", "Together these used 18 vCPU-minutes."]}}